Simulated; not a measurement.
{"formula": "La3Cu4Sn4", "space_group": "Immm", "property": "Bader charges", "method": {"name": "r²SCAN, with Bader's analysis of the density", "program": "our DFT code", "known_error": "In our tests on over 100 crystals, our DFT code's and VASP's mean charges of an element differed by 0.01 e in the median, and by about 0.3 e at most, in perchlorates, where our DFT code's match a calculation with all the electrons."}, "notes": ["Sites are numbered by element in the order of the structure's list, and are given only where an element's atoms differ by 0.05 e or more.", "A Bader charge is not an oxidation state: in a salt it's usually smaller, and in an alloy it also counts how the atoms share the space.", "Our own script averages the atoms' charges, and gives any maximum of the density on a bond between two like atoms of a non-metal or metalloid to those atoms.", "Electrons between the atoms, as in an electride, count as an atom's unless the density has a maximum there.", "The values leave out spin–orbit coupling."], "structure": {"cell": {"a": 4.66, "b": 7.077, "c": 15.28}, "sites": [["La", "2a", 0, 0, 0], ["La", "4j", 0.5, 0, 0.3641], ["Cu", "8l", 0, 0.3218, 0.3351], ["Sn", "4h", 0, 0.1975, 0.5], ["Sn", "4i", 0, 0, 0.2166]], "relaxed_in": "r²SCAN", "starting_structure": "a calculated one from the Alexandria database"}, "values": {"mean_charges_e": {"La": 1.44, "Cu": -0.32, "Sn": -0.76}, "charges_of_unlike_sites_e": {"La1": 1.41, "La2": 1.46, "Sn1": -0.92, "Sn2": -0.6}, "mean_basin_volumes_Å3": {"La": 23.1, "Cu": 17.3, "Sn": 28.4}}, "ground_state": {"method": "r²SCAN", "program": "our DFT code", "energy_above_hull_meV_per_atom": 7, "magnetic_order": "none"}, "run_times": {"this_property": ["Our DFT code, r²SCAN single point with Bader charges (11 atoms, 432 k-points): 14 s on 16 vCPUs (AMD EPYC)."]}}